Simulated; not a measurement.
{"formula": "MnRhGe", "space_group": "P-62m", "property": "magnetic ground state among collinear orders", "method": {"name": "r²SCAN", "program": "dft", "known_error": "On metals of V to Ni other than oxides and halides in our tests, it told rightly whether a magnet has a net moment or is an antiferromagnet in 82 of 96, made strong magnets' net moments 14% too large on average, and gave moments to 13 of 22 that have no magnetic order. Its competing phases and elements may have used one too. Put on one zero, their energies agreed within 0.13 meV per atom in nine of ten, but about one magnetic run in fifty ended in another state."}, "notes": ["The moments are spins alone, and a site's is that within a sphere whose radius is about 0.4 of its atom's shortest bond.", "A label such as Ge2 counts that element's sites, in the structure's order.", "Moments that are too large can reverse the polarisation's sign, as they do in iron.", "In our tests r²SCAN made most magnetic metals' net moments too large, a few by over half. A weak moment can be several times too large, and even a large one may not be real.", "r²SCAN's large moments on Mn made several metals' volumes over 5% too large in our tests."], "caution": "Some of these results are doubtful; see the notes after them.", "structure": {"cell": {"a": 6.509, "c": 3.624}, "sites": [["Mn", "3f", 0.4081, 0, 0], ["Rh", "3g", 0.7433, 0, 0.5], ["Ge", "1a", 0, 0, 0], ["Ge", "2d", "1/3", "2/3", 0.5]], "relaxed_in": "r²SCAN", "starting_structure": "a calculated one from the Materials Project"}, "values": {"magnetic_order": "ferromagnetic", "kind_of_order_is_decided_in_this_method": true, "net_moment_μB_per_formula_unit": 4.05, "magnetisation_T": 1.07, "site_moments_μB": {"Mn": 3.91, "Rh": 0.24, "Ge2": -0.14}, "spin_polarisation_at_fermi_level_percent": -29, "list_of_orders": [{"order": "parallel spins", "energy_meV_per_magnetic_atom": 0}, {"order": "spins opposed in 1/3 of the Mn–Mn pairs at 3.42 Å and none at 3.62 Å", "energy_meV_per_magnetic_atom": 63}, {"order": "spins opposed in none of the Mn–Mn pairs at 3.42 Å and half at 3.62 Å", "energy_meV_per_magnetic_atom": 76}, {"order": "spins opposed in 2/3 of the Mn–Mn pairs at 3.42 Å and none at 3.62 Å", "energy_meV_per_magnetic_atom": 140}]}, "ground_state": {"method": "r²SCAN", "program": "dft", "energy_above_hull_meV_per_atom": 0}, "notes_on_the_results": {"notes": ["By their coarse meshes of k-points, the list's energies can be several meV off.", "The polarisation is averaged over about 0.1 eV, and is negative since it favours the minority spin.", "This is the lowest state found from ten collinear starts. The list's distances and energies, per Mn, are from rougher runs with fewer k-points, on the structure relaxed from parallel spins. With the two compared states relaxed and with the full k-points, the best other state lies 55 meV per Mn higher. The list leaves out further states, from +147 up."]}}